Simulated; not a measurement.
{"material": "amorphous Al₀.₆Si₀.₄O₁.₇ on monolayer MoTe₂", "family": "amorphous insulators on monolayer channels", "design": {"channel": "MoTe2", "host": "Al", "guest": "Si", "share": 0.4, "nitrogen": 0}, "what": "one periodic stack of amorphous Al₀.₆Si₀.₄O₁.₇ and monolayer MoTe₂, with two interfaces", "formula": "Al36Mo12H8O106Si24Te24", "method": "A stack is periodic, with one perfect trigonal prismatic sheet of 12 formula units between the two faces of a film of the insulator. The film was melted and quenched alone by the learned potential PET-MAD, with every mass set to 25 u, and four hydrogens on each face, which extra anions balance (two H₂O in an oxide). Restraints kept it within 21 Å, the anions apart, and each hydrogen on an anion near its face. That potential, with D3's dispersion, laid the sheet on the film and set the stack's height. Then r²SCAN+rVV10 relaxed its atoms for up to about eight steps at Γ, and r²SCAN at one other k-point lined up the sheet and the film's middle by the potentials at their atoms. The insulator's edges are medians over 6 cells of the glass alone, which PET-MAD quenched and r²SCAN relaxed. They are from PBE0 with 1/ε∞ of exact exchange, in one snapshot of PET-MAD's zero-point and 300 K vibrations. The sheet is cut from the 2H crystal, as r²SCAN+rVV10 relaxes that. Its edges are the free sheet's in HSE06, each moved as spin–orbit coupling moves r²SCAN's. The code is our DFT code, but for the crystal, the spin–orbit shifts and the glass's ε∞, which are VASP's.", "check_against_measurements": {"summary": "This method failed its check, against 20 barriers for holes by photoemission on MoS₂ and WS₂ of one or more layers. A change of insulator was 1.31 eV off (root mean square), where 0.5 was allowed and predicting no change gives 1.28. The values were 1.0 eV off, and the worst, one each of TiO₂ and ZnO, 2.5 eV. Three changes of channel on silica were 0.95 eV off, against 0.57. Six conduction edges by internal photoemission were from 0.4 eV too low to 1.4 eV too high. These figures are from before hydrogen was tethered to the anions in the melt. The channel's gap, which the barrier for electrons subtracts, is unchecked, as are the density, the permittivity and the bonds.", "properties": {}}, "caveats": ["The barriers rest on the dipoles of the film's faces, which the potential and the assumed amount of hydrogen set, and the standard errors leave that out. The potential feels no long-range field, and nothing keeps a film unpolarised. So a stack's barriers are for the film's middle, between faces whose own can differ by 2 eV. An insulator that is grown on a sheet may meet it quite differently, and its screening of the sheet's gap isn't included.", "A stack has a gap if r²SCAN gives it over 0.3 eV at its one k-point. The others are averaged in, and the mean is unsound if they are the majority.", "By our own rule, a cell is partly crystallised if its cations' strongest Bragg peak is over half a perfect crystal's. Glassy ones have 0.15 to 0.4 of it, and some lie between.", "The hybrid's gaps of these glasses can miss those of real films by about 2 eV either way. Silica's is 9.9 eV against a measured 8.9 (Afanas'ev and Stesmans, 2000).", "The quick quench leaves defects in some films, such as molecules of water, or silicon with under four anions."], "this_stack": {"electron_barrier_ev": 2.198, "hole_barrier_ev": 4.57, "r2scan_gap_at_one_k_point_ev": 1.514}, "mean_of_all_stacks": {"electron_barrier_ev": 1.752, "hole_barrier_ev": 5.015, "percent_with_a_gap": 100.0}, "partly_crystallised": false, "strongest_bragg_peak_of_the_cations": 0.179, "closest_pair_across_without_hydrogen": {"atoms": "Te–O", "angstrom": 3.08}, "hydrogens_on_no_anion": 0, "oxygens_with_two_or_more_hydrogens": 1, "silicons_with_under_four_anions": 0, "quench_ps": 14.4, "structure_from_learned_potential": {"lattice_angstrom": [[12.271, 0.0, 0.0], [-6.135, 10.627, 0.0], [0.0, 0.0, 27.42]], "sites_fractional": [["Mo", 0.146, 0.6489, 0.067], ["Te", 0.8111, 0.3149, 0.0009], ["Te", 0.8096, 0.3138, 0.1314], ["Mo", 0.3151, 0.9816, 0.0679], ["Te", 0.9788, 0.6486, 0.0015], ["Te", 0.9777, 0.6466, 0.1325], ["Mo", 0.1435, 0.1482, 0.0664], ["Te", 0.8096, 0.8127, 0.0022], ["Te", 0.8102, 0.8146, 0.1327], ["Mo", 0.3102, 0.4809, 0.0662], ["Te", 0.9764, 0.148, 0.0014], ["Te", 0.9773, 0.1491, 0.1321], ["Mo", 0.4782, 0.8146, 0.0668], ["Te", 0.1446, 0.4823, 0.0009], ["Te", 0.1437, 0.4804, 0.1324], ["Mo", 0.4766, 0.3137, 0.0665], ["Te", 0.1481, 0.9796, 0.0039], ["Te", 0.1452, 0.9821, 0.1322], ["Mo", 0.6432, 0.6472, 0.0672], ["Te", 0.3103, 0.3142, 0.0007], ["Te", 0.3085, 0.3129, 0.131], ["Mo", 0.8102, 0.9811, 0.0671], ["Te", 0.4779, 0.6478, 0.001], ["Te", 0.4761, 0.6469, 0.1323], ["Mo", 0.644, 0.1479, 0.0662], ["Te", 0.3127, 0.8149, 0.0013], ["Te", 0.3127, 0.8144, 0.1331], ["Mo", 0.8112, 0.4813, 0.0664], ["Te", 0.4775, 0.1473, 0.0008], ["Te", 0.4801, 0.1499, 0.1328], ["Mo", 0.9767, 0.8132, 0.0677], ["Te", 0.6441, 0.4813, 0.0015], ["Te", 0.644, 0.4797, 0.1321], ["Mo", 0.9777, 0.3155, 0.0665], ["Te", 0.6445, 0.9805, 0.001], ["Te", 0.6441, 0.9822, 0.1325], ["O", 0.0171, 0.6785, 0.4908], ["O", 0.8191, 0.2567, 0.3988], ["O", 0.7247, 0.3911, 0.7289], ["O", 0.3347, 0.4245, 0.6451], ["Si", 0.5735, 0.5086, 0.8304], ["O", 0.5841, 0.4484, 0.631], ["O", 0.2919, 0.5516, 0.3887], ["Al", 0.1932, 0.0963, 0.4988], ["Si", 0.6557, 0.6938, 0.4493], ["O", 0.6057, 0.2227, 0.4494], ["O", 0.1112, 0.1844, 0.6365], ["Si", 0.1988, 0.9395, 0.4093], ["O", 0.2317, 0.6006, 0.5836], ["Si", 0.0508, 0.2718, 0.822], ["O", 0.6175, 0.042, 0.609], ["O", 0.622, 0.6695, 0.5069], ["Al", 0.0994, 0.1394, 0.4136], ["Si", 0.3209, 0.1827, 0.3588], ["O", 0.5809, 0.0163, 0.8415], ["Al", 0.4104, 0.7717, 0.3036], ["O", 0.6223, 0.6555, 0.8291], ["Al", 0.8257, 0.435, 0.5786], ["Al", 0.3177, 0.8503, 0.7314], ["O", 0.7091, 0.0873, 0.7526], ["O", 0.6442, 0.4458, 0.4381], ["Al", 0.4509, 0.5991, 0.3701], ["O", 0.1218, 0.0345, 0.553], ["O", 0.1501, 0.6219, 0.4176], ["O", 0.1951, 0.3358, 0.8039], ["Al", 0.6047, 0.9987, 0.5471], ["Al", 0.1585, 0.0767, 0.6128], ["Al", 0.551, 0.0687, 0.2993], ["Si", 0.1434, 0.318, 0.5056], ["O", 0.1897, 0.4492, 0.4786], ["O", 0.0269, 0.3748, 0.8495], ["O", 0.2335, 0.3377, 0.5511], ["O", 0.7746, 0.3308, 0.8178], ["Si", 0.7189, 0.7784, 0.7962], ["Si", 0.7651, 0.5583, 0.4101], ["Al", 0.3255, 0.8902, 0.5688], ["O", 0.8906, 0.5342, 0.4095], ["O", 0.3903, 0.2454, 0.3087], ["O", 0.0035, 0.8645, 0.7176], ["Si", 0.8486, 0.1652, 0.7314], ["Si", 0.3224, 0.4612, 0.7893], ["O", 0.7754, 0.7242, 0.7546], ["O", 0.807, 0.6981, 0.6638], ["Al", 0.9819, 0.9883, 0.841], ["O", 0.2039, 0.204, 0.367], ["O", 0.454, 0.5155, 0.3178], ["O", 0.1687, 0.7985, 0.5627], ["Si", 0.7055, 0.4346, 0.3205], ["O", 0.5042, 0.7644, 0.3557], ["O", 0.9305, 0.3447, 0.2285], ["Al", 0.8687, 0.7976, 0.6083], ["O", 0.6081, 0.2032, 0.6568], ["O", 0.1368, 0.0159, 0.4395], ["O", 0.6337, 0.3284, 0.3623], ["O", 0.4713, 0.6618, 0.5798], ["O", 0.9284, 0.6297, 0.7236], ["O", 0.3667, 0.7399, 0.4672], ["Al", 0.6391, 0.1193, 0.4075], ["Al", 0.0878, 0.5238, 0.6121], ["Si", 0.028, 0.6984, 0.548], ["O", 0.5168, 0.4445, 0.8827], ["O", 0.9913, 0.9654, 0.9079], ["O", 0.2526, 0.6861, 0.3238], ["O", 0.6821, 0.4852, 0.8091], ["O", 0.3365, 0.2182, 0.6051], ["O", 0.4283, 0.8682, 0.7824], ["Al", 0.6352, 0.3542, 0.6716], ["Si", 0.878, 0.7264, 0.7179], ["O", 0.3857, 0.0348, 0.5977], ["Al", 0.9371, 0.2511, 0.5756], ["O", 0.3565, 0.649, 0.664], ["O", 0.0082, 0.1396, 0.8457], ["O", 0.9964, 0.2518, 0.5196], ["O", 0.791, 0.4439, 0.6425], ["O", 0.9542, 0.949, 0.6272], ["O", 0.8842, 0.2077, 0.3162], ["Si", 0.2404, 0.0293, 0.8014], ["O", 0.9616, 0.1351, 0.3982], ["Al", 0.4665, 0.3931, 0.2825], ["O", 0.7787, 0.3987, 0.5165], ["O", 0.2983, 0.9148, 0.442], ["O", 0.0404, 0.534, 0.6706], ["O", 0.4697, 0.3105, 0.7003], ["O", 0.3255, 0.784, 0.8651], ["Al", 0.948, 0.0774, 0.6498], ["Al", 0.8973, 0.4112, 0.3713], ["Al", 0.6088, 0.8814, 0.398], ["O", 0.9798, 0.4794, 0.7553], ["O", 0.8437, 0.2651, 0.6913], ["O", 0.6356, 0.8353, 0.7761], ["O", 0.1959, 0.0092, 0.6614], ["O", 0.2195, 0.6934, 0.7614], ["O", 0.4353, 0.9531, 0.6946], ["O", 0.6993, 0.7284, 0.5957], ["O", 0.9464, 0.2511, 0.7763], ["O", 0.8269, 0.2961, 0.5892], ["O", 0.0492, 0.4608, 0.3514], ["O", 0.7818, 0.6813, 0.4373], ["Al", 0.41, 0.9342, 0.8427], ["O", 0.826, 0.4096, 0.3127], ["Si", 0.6652, 0.2554, 0.5101], ["O", 0.3489, 0.5837, 0.818], ["O", 0.5686, 0.2477, 0.551], ["O", 0.7491, 0.5646, 0.3514], ["O", 0.1559, 0.2127, 0.4714], ["Al", 0.0795, 0.6311, 0.7241], ["O", 0.4173, 0.2504, 0.4058], ["Al", 0.2588, 0.5889, 0.4507], ["Si", 0.6079, 0.7419, 0.5533], ["O", 0.2375, 0.9442, 0.7524], ["O", 0.1689, 0.7862, 0.6913], ["Al", 0.5995, 0.9525, 0.7807], ["O", 0.0675, 0.3704, 0.6099], ["O", 0.2713, 0.031, 0.3635], ["Al", 0.7445, 0.183, 0.6354], ["O", 0.5345, 0.5928, 0.4184], ["O", 0.6667, 0.1786, 0.2633], ["O", 0.0846, 0.803, 0.396], ["Al", 0.3166, 0.7046, 0.8119], ["Si", 0.3921, 0.5479, 0.6836], ["O", 0.5375, 0.9555, 0.4337], ["Al", 0.4928, 0.0413, 0.6435], ["O", 0.8581, 0.1234, 0.6155], ["Al", 0.8232, 0.2749, 0.2755], ["O", 0.5385, 0.2518, 0.7889], ["O", 0.4173, 0.4171, 0.2264], ["O", 0.6243, 0.4302, 0.2755], ["O", 0.4425, 0.4281, 0.7939], ["Al", 0.4215, 0.342, 0.644], ["O", 0.5417, 0.095, 0.3593], ["O", 0.4298, 0.6677, 0.2643], ["O", 0.5401, 0.6052, 0.6861], ["O", 0.1013, 0.9648, 0.8229], ["Si", 0.5635, 0.3076, 0.4142], ["Al", 0.1903, 0.3352, 0.6104], ["Al", 0.8801, 0.4387, 0.6977], ["O", 0.4643, 0.9178, 0.2809], ["Si", 0.4036, 0.8853, 0.4637], ["O", 0.2807, 0.1648, 0.7791], ["O", 0.9034, 0.0826, 0.7093], ["Al", 0.6466, 0.6105, 0.6441], ["Al", 0.039, 0.6706, 0.4308], ["Si", 0.8612, 0.1577, 0.3709], ["Al", 0.9295, 0.3823, 0.8046], ["O", 0.3148, 0.4818, 0.7319], ["Al", 0.4085, 0.1655, 0.5611], ["O", 0.4031, 0.8315, 0.6033], ["Al", 0.4269, 0.2778, 0.7619], ["Si", 0.1459, 0.9051, 0.7016], ["O", 0.346, 0.1357, 0.5041], ["O", 0.3392, 0.0227, 0.838], ["O", 0.6898, 0.1369, 0.512], ["Si", 0.3674, 0.6886, 0.606], ["O", 0.4411, 0.9408, 0.5194], ["O", 0.9886, 0.5564, 0.5736], ["O", 0.8313, 0.8782, 0.8291], ["O", 0.7194, 0.0346, 0.3785], ["O", 0.6884, 0.8318, 0.4336], ["Si", 0.6821, 0.3609, 0.7868], ["O", 0.6432, 0.8818, 0.5412], ["Si", 0.1828, 0.5799, 0.3633], ["O", 0.9237, 0.726, 0.5705], ["H", 0.3718, 0.6259, 0.2381], ["H", 0.4439, 0.5693, 0.2905], ["H", 0.0157, 0.3739, 0.2388], ["H", 0.4877, 0.4754, 0.2071], ["H", 0.6322, 0.1068, 0.8445], ["H", 0.0659, 0.9642, 0.9192], ["H", 0.9856, 0.0289, 0.9275], ["H", 0.5741, 0.4651, 0.9097]]}, "structure_after_r2scan": {"lattice_angstrom": [[12.271, 0.0, 0.0], [-6.135, 10.627, 0.0], [0.0, 0.0, 27.42]], "sites_fractional": [["Mo", 0.1068, 0.5901, 0.0665], ["Te", 0.7725, 0.2535, 0.9995], ["Te", 0.77, 0.2512, 0.1329], ["Mo", 0.2774, 0.9181, 0.0668], ["Te", 0.9391, 0.5858, 0.0005], ["Te", 0.9386, 0.5847, 0.1331], ["Mo", 0.1062, 0.0889, 0.0664], ["Te", 0.7711, 0.7517, 0.0004], ["Te", 0.7706, 0.7516, 0.1333], ["Mo", 0.2741, 0.4173, 0.0657], ["Te", 0.9369, 0.0873, 0.0029], ["Te", 0.938, 0.0866, 0.1323], ["Mo", 0.4352, 0.7512, 0.0655], ["Te", 0.1055, 0.4205, 0.0016], ["Te", 0.1072, 0.4201, 0.1308], ["Mo", 0.4329, 0.2476, 0.0659], ["Te", 0.107, 0.917, 0.0042], ["Te", 0.1059, 0.9186, 0.131], ["Mo", 0.6054, 0.5899, 0.0663], ["Te", 0.2705, 0.251, 0.9992], ["Te", 0.2703, 0.2509, 0.1327], ["Mo", 0.7721, 0.9169, 0.0668], ["Te", 0.4382, 0.5859, 0.9998], ["Te", 0.437, 0.5873, 0.1311], ["Mo", 0.6063, 0.0894, 0.0657], ["Te", 0.2717, 0.7523, 0.9994], ["Te", 0.2732, 0.7525, 0.1331], ["Mo", 0.7759, 0.4181, 0.0664], ["Te", 0.4386, 0.0848, 0.9998], ["Te", 0.4401, 0.0866, 0.1326], ["Mo", 0.9336, 0.7476, 0.067], ["Te", 0.6054, 0.419, 0.0028], ["Te", 0.605, 0.4179, 0.1298], ["Mo", 0.9351, 0.253, 0.0668], ["Te", 0.6054, 0.9193, 0.0011], ["Te", 0.604, 0.9196, 0.131], ["O", 0.0285, 0.6915, 0.4911], ["O", 0.8257, 0.2693, 0.3989], ["O", 0.7345, 0.4069, 0.7296], ["O", 0.3435, 0.4371, 0.6452], ["Si", 0.5851, 0.5255, 0.831], ["O", 0.5937, 0.4619, 0.6305], ["O", 0.2999, 0.5639, 0.3887], ["Al", 0.2001, 0.1098, 0.4991], ["Si", 0.6643, 0.7087, 0.4483], ["O", 0.6157, 0.2377, 0.4501], ["O", 0.1202, 0.1973, 0.6368], ["Si", 0.2063, 0.9524, 0.4103], ["O", 0.2407, 0.613, 0.583], ["Si", 0.0626, 0.2855, 0.8229], ["O", 0.6266, 0.0571, 0.6094], ["O", 0.6306, 0.6846, 0.5061], ["Al", 0.1051, 0.1515, 0.4136], ["Si", 0.3299, 0.1961, 0.3603], ["O", 0.5911, 0.0232, 0.8419], ["Al", 0.4169, 0.7848, 0.3029], ["O", 0.6368, 0.6731, 0.8287], ["Al", 0.8341, 0.4485, 0.5794], ["Al", 0.3278, 0.865, 0.7321], ["O", 0.7196, 0.0993, 0.7535], ["O", 0.6525, 0.4603, 0.4392], ["Al", 0.4587, 0.6119, 0.3692], ["O", 0.1295, 0.0478, 0.5534], ["O", 0.1595, 0.6359, 0.4176], ["O", 0.2062, 0.35, 0.8034], ["Al", 0.6139, 0.0132, 0.5476], ["Al", 0.1654, 0.0882, 0.6133], ["Al", 0.5531, 0.0836, 0.3011], ["Si", 0.1512, 0.3315, 0.5055], ["O", 0.1981, 0.4626, 0.4783], ["O", 0.0396, 0.3896, 0.8497], ["O", 0.2415, 0.3502, 0.5509], ["O", 0.7867, 0.3464, 0.8177], ["Si", 0.7276, 0.7921, 0.793], ["Si", 0.7728, 0.5721, 0.4104], ["Al", 0.3354, 0.9037, 0.5691], ["O", 0.8983, 0.5478, 0.4098], ["O", 0.4006, 0.2578, 0.3106], ["O", 0.012, 0.8753, 0.7184], ["Si", 0.8591, 0.1791, 0.7323], ["Si", 0.3335, 0.4761, 0.7896], ["O", 0.7806, 0.7313, 0.7525], ["O", 0.8178, 0.7113, 0.6624], ["Al", 0.9915, 0.0014, 0.8414], ["O", 0.2125, 0.2171, 0.3682], ["O", 0.459, 0.5267, 0.3171], ["O", 0.1784, 0.8116, 0.5635], ["Si", 0.7124, 0.4492, 0.3208], ["O", 0.51, 0.7767, 0.3556], ["O", 0.9255, 0.3629, 0.2265], ["Al", 0.8787, 0.8118, 0.6076], ["O", 0.6173, 0.2177, 0.6577], ["O", 0.1433, 0.0283, 0.4401], ["O", 0.6435, 0.3442, 0.3634], ["O", 0.4806, 0.6743, 0.5794], ["O", 0.9374, 0.6403, 0.7219], ["O", 0.3755, 0.7532, 0.4679], ["Al", 0.6463, 0.1328, 0.4075], ["Al", 0.0976, 0.5368, 0.6122], ["Si", 0.0379, 0.7112, 0.5483], ["O", 0.5245, 0.4619, 0.8826], ["O", 0.9781, 0.9533, 0.9058], ["O", 0.2595, 0.6974, 0.3237], ["O", 0.6931, 0.4997, 0.8106], ["O", 0.3455, 0.2312, 0.6055], ["O", 0.4376, 0.8827, 0.7828], ["Al", 0.6452, 0.3691, 0.6726], ["Si", 0.8868, 0.7372, 0.7168], ["O", 0.3948, 0.0482, 0.598], ["Al", 0.9454, 0.2643, 0.5761], ["O", 0.3648, 0.6611, 0.6635], ["O", 0.0215, 0.1541, 0.8469], ["O", 0.0045, 0.2669, 0.52], ["O", 0.8005, 0.4582, 0.6433], ["O", 0.9637, 0.9625, 0.6276], ["O", 0.8899, 0.224, 0.3154], ["Si", 0.2512, 0.0442, 0.802], ["O", 0.9679, 0.1476, 0.3967], ["Al", 0.4715, 0.4036, 0.2823], ["O", 0.7871, 0.4125, 0.5175], ["O", 0.3056, 0.9272, 0.4431], ["O", 0.0511, 0.5472, 0.6707], ["O", 0.4804, 0.3267, 0.7007], ["O", 0.3323, 0.7978, 0.8649], ["Al", 0.9569, 0.0906, 0.6504], ["Al", 0.904, 0.4242, 0.3712], ["Al", 0.6157, 0.8948, 0.3969], ["O", 0.9907, 0.494, 0.7558], ["O", 0.8527, 0.2787, 0.6924], ["O", 0.6389, 0.8428, 0.7723], ["O", 0.204, 0.0226, 0.6622], ["O", 0.2304, 0.7071, 0.7613], ["O", 0.4447, 0.9658, 0.6945], ["O", 0.7096, 0.7427, 0.5948], ["O", 0.957, 0.2644, 0.777], ["O", 0.8362, 0.3101, 0.5902], ["O", 0.0562, 0.4721, 0.3525], ["O", 0.7907, 0.6961, 0.4373], ["Al", 0.4205, 0.9484, 0.8438], ["O", 0.8337, 0.4256, 0.3134], ["Si", 0.6741, 0.269, 0.5104], ["O", 0.3596, 0.5985, 0.8183], ["O", 0.5762, 0.2598, 0.5511], ["O", 0.7556, 0.5792, 0.352], ["O", 0.1607, 0.2242, 0.4716], ["Al", 0.0911, 0.6442, 0.7243], ["O", 0.4258, 0.2647, 0.4075], ["Al", 0.268, 0.6027, 0.4504], ["Si", 0.6172, 0.756, 0.5529], ["O", 0.2465, 0.9573, 0.7529], ["O", 0.1785, 0.7997, 0.6915], ["Al", 0.6082, 0.9636, 0.7805], ["O", 0.0772, 0.3833, 0.6102], ["O", 0.2794, 0.0442, 0.3649], ["Al", 0.7539, 0.1972, 0.6365], ["O", 0.5434, 0.6071, 0.4176], ["O", 0.6688, 0.1953, 0.2663], ["O", 0.0922, 0.8161, 0.3965], ["Al", 0.3256, 0.7185, 0.8125], ["Si", 0.4022, 0.5614, 0.6832], ["O", 0.5458, 0.9688, 0.4336], ["Al", 0.5021, 0.0567, 0.6441], ["O", 0.867, 0.1367, 0.6161], ["Al", 0.8265, 0.2908, 0.2751], ["O", 0.549, 0.2669, 0.789], ["O", 0.4145, 0.4172, 0.2267], ["O", 0.6304, 0.4439, 0.2761], ["O", 0.4545, 0.4446, 0.794], ["Al", 0.4316, 0.3556, 0.6439], ["O", 0.545, 0.1106, 0.3613], ["O", 0.4412, 0.6836, 0.2647], ["O", 0.5505, 0.6196, 0.685], ["O", 0.1126, 0.9797, 0.8237], ["Si", 0.5724, 0.3222, 0.415], ["Al", 0.1995, 0.3476, 0.6104], ["Al", 0.8902, 0.4565, 0.6987], ["O", 0.4673, 0.9326, 0.2833], ["Si", 0.4125, 0.899, 0.464], ["O", 0.2909, 0.1787, 0.7785], ["O", 0.9142, 0.0969, 0.7097], ["Al", 0.6569, 0.6242, 0.6431], ["Al", 0.0472, 0.6829, 0.4307], ["Si", 0.8673, 0.1715, 0.3697], ["Al", 0.9416, 0.3968, 0.8053], ["O", 0.3271, 0.4972, 0.7321], ["Al", 0.4163, 0.1783, 0.5612], ["O", 0.4133, 0.8442, 0.6027], ["Al", 0.4374, 0.293, 0.7624], ["Si", 0.1549, 0.9179, 0.7024], ["O", 0.3527, 0.1486, 0.5045], ["O", 0.3521, 0.0389, 0.8376], ["O", 0.6994, 0.1508, 0.5124], ["Si", 0.3764, 0.7011, 0.6055], ["O", 0.4508, 0.9554, 0.5197], ["O", 0.9976, 0.5698, 0.5741], ["O", 0.8439, 0.9009, 0.8213], ["O", 0.7251, 0.0483, 0.3772], ["O", 0.6969, 0.8467, 0.4325], ["Si", 0.6927, 0.3759, 0.7877], ["O", 0.6521, 0.8962, 0.5416], ["Si", 0.1903, 0.5915, 0.3632], ["O", 0.9336, 0.7402, 0.5699], ["H", 0.4055, 0.6582, 0.2327], ["H", 0.4509, 0.5812, 0.2896], ["H", 0.014, 0.4041, 0.2334], ["H", 0.4788, 0.4415, 0.2022], ["H", 0.6502, 0.1091, 0.8506], ["H", 0.041, 0.9382, 0.9215], ["H", 0.9565, 0.9998, 0.9296], ["H", 0.5749, 0.4721, 0.9111]]}, "definitions": "The barrier for holes is the channel's valence edge less the insulator's, and that for electrons is the insulator's conduction edge less the channel's. By our own rule, the glass's valence edge passes over one filled level for every 20 anions, which in oxides usually puts it 0.2 to 0.7 eV under the highest, and with nitrogen can put it further. Its conduction edge passes over up to as many empty levels that are spread over fewer than ten atoms.", "run_times": ["r²SCAN and HSE06 on the channel in our DFT code, 2 runs (3 to 12 atoms): 17 to 235 s each on 16 vCPUs (AMD EPYC, Intel Xeon).", "melt, quench and vibrations of the glass with PET-MAD, 6 runs (116 atoms): 2,317 to 2,415 s each on 4 vCPUs (AMD EPYC).", "r²SCAN relaxation of the glass in our DFT code, 6 runs (116 atoms): 118 to 211 s each on 16 vCPUs (AMD EPYC, Intel Xeon).", "levels of the glass in our DFT code, once with HSE06 and twice with dielectric-dependent PBE0, 6 runs (116 atoms): 167 to 314 s each on 16 vCPUs (AMD EPYC, Intel Xeon).", "melt and quench of the film with PET-MAD, 16 runs (174 atoms): 2,805 to 3,688 s each on 4 vCPUs (AMD EPYC).", "relaxation of the sheet on the film with PET-MAD and D3, 16 runs (210 atoms): 420 to 1,103 s each on 4 vCPUs (AMD EPYC, Intel Xeon).", "r²SCAN+rVV10 relaxation of the stack in our DFT code, 16 runs (210 atoms): 87 to 347 s each on 16 vCPUs (AMD EPYC, Intel Xeon)."]}